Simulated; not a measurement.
{"formula": "CaV2O6", "space_group": "C2/m", "property": "quasiparticle band gap", "method": {"name": "G₀W₀ from r²SCAN with the DFT code's correction for the incomplete basis, without phonons or spin–orbit coupling", "program": "The DFT code, with the basis correction from", "known_error": "In our tests on 28 compounds of Ti, V or Cr, G₀W₀ from r²SCAN with the basis correction and the self-energy's diagonal alone missed 9 measured band gaps by 0.3 eV on average (by 6% in the median) and by 0.9 at worst, and was too wide in 7 and too narrow in 2. It lay from 0.27 eV below to 2.61 eV above the 19 measured optical gaps, which excitons can lower, and differed from them by 32% in the median. Spin–orbit coupling was included in 24 of those tests."}, "notes": ["Excitons absorb light below this gap: by some tens of meV in a covalent semiconductor, by up to several tenths of an eV in an oxide, and by 1 to 4 eV where molecular ions or separate groups, such as NO₂⁻ or VO₄³⁻, hold them.", "Coordinates of k are in the reciprocal axes of the conventional cell.", "The remaining notes are on the crystal's structure and ground state.", "A crystal with this formula and space group has been made, but this one began from another, predicted structure, and needn't have the same arrangement of atoms."], "caution": "Some of these results are doubtful; see the notes after them.", "values": {"band_gap_eV": 4.27, "gap_type": "indirect, but nearly direct", "valence_top_at": "zone-boundary point k = (0.5, 0.5, 0)", "conduction_bottom_at": "near k = (0.75, 0.33, −0.4)", "least_direct_gap_eV": 4.3, "least_direct_gap_at": "near k = (0.51, 0.36, 0.13)", "numerical_error_eV": 0.25, "quasiparticle_weight_at_valence_top": 0.72, "quasiparticle_weight_at_conduction_bottom": 0.72, "gap_between_the_same_states_in_r²SCAN_eV": 3.02, "gap_between_the_same_states_with_bare_exchange_eV": 15.2}, "structure": {"cell": {"a": 9.358, "b": 3.579, "c": 7.126, "beta": 111.8}, "sites": [["Ca", "2a", 0, 0, 0], ["V", "4i", 0.1883, 0, 0.6384], ["O", "4i", 0.0308, 0, 0.6928], ["O", "4i", 0.3026, 0, 0.4349], ["O", "4i", 0.3318, 0, 0.8645]], "relaxed_in": "r²SCAN", "starting_structure": "a calculated one from the Alexandria database"}, "ground_state": {"method": "r²SCAN", "program": "dft", "energy_above_hull_meV_per_atom": 7, "band_gap_eV": 2.96, "magnetic_order": "none"}, "notes_on_the_results": {"notes": ["Other k-points, in another valley or along a flat band, lie so near an edge in energy that whether the gap is direct is too close to tell. Taken at face value, the valence band is about as high at a point near k = (0.48, 0.38, 0.16) as at the zone-boundary point k = (0.5, 0.5, 0), and the conduction band is about as high at a point near k = (1, 0.33, 0) as at a point near k = (0.75, 0.33, −0.4).", "In r²SCAN the conduction-band bottom is at the zone-boundary point k = (1, 0, 0), where G₀W₀'s band is too near its own bottom to tell which is lower.", "On 48 k-points, with the screening and the empty bands cut off at 100 eV, G₀W₀'s gap is an unconverged 4.61 eV between the final edge states. Extrapolating the mesh, from 24 and 48 points, changes that by −0.01 eV. The DFT code's own correction for the incomplete basis, taken from two further runs on that finer mesh, one without it and one with it and with the program's own choice of bands and screening cutoff, changes it by −0.33 eV. An edge lies between the mesh's points, where the correction is interpolated. The numerical error is about ±0.25 eV, mostly from the basis. The basis's share of that error isn't measured for this crystal, but is taken as 40% of the correction, and at least 0.25 eV.", "The compact d levels of V converge very slowly with the basis in GW, so where they form a band edge, the gap rests on the DFT code's correction for that basis, and may be off by a few tenths of an eV. Its accuracy isn't established for V, where the error may be larger.", "As is usual, this G₀W₀ takes only the self-energy's diagonal, and linearises the quasiparticle equation. The weights Z are from the runs without the basis correction.", "The DFT code gives the quasiparticle levels and their correction for the basis, and our own scripts extrapolate them in k-points and interpolate them onto a denser mesh of k-points.", "The remaining notes are on the crystal's structure and ground state.", "The crystal lies 7 meV per atom above another structure of this formula, one from the Materials Project in space group C2/m too but 14% larger in volume."]}, "run_times": {"this_property": ["G₀W₀@r²SCAN quasiparticle energies with their ground state, 2 runs (9 atoms, 288 bands, 100 eV screening cutoff): 17 s (24 k-points) and 33 s (48 k-points) on 4 vCPUs (AMD EPYC).", "r²SCAN single point with band energies (9 atoms, 100 k-points, bands at 15 k-points): 9 s on 4 vCPUs (AMD EPYC).", "G₀W₀@r²SCAN quasiparticle energies without the basis correction, with their ground state (9 atoms, 48 k-points, 288 bands, 100 eV screening cutoff): 64 s on 4 vCPUs (Intel Xeon).", "G₀W₀@r²SCAN quasiparticle energies with the basis correction, with their ground state (9 atoms, 48 k-points, 212 bands, 101 eV screening cutoff): 85 s on 4 vCPUs (Intel Xeon).", "Together these used 14 vCPU-minutes."]}}